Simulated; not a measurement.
{"formula": "BaSb2O6", "space_group": "Fddd", "property": "lattice thermal conductivity", "of": {"temperature_K": 600}, "method": {"name": "the phonons' Boltzmann equation by relaxation times, with three-phonon and isotope scattering, and wave-like tunnelling between branches, on forces from r²SCAN", "program": "The DFT code and phono3py 4.13, with our own scripts for the force constants", "known_error": "In our tests near 300 K, some in PBEsol, crystals that were too anharmonic for this method or had imaginary modes came out at 0.3 to 4 times the measured value."}, "notes": ["The crystal is taken as perfectly ordered, and any mixing of its elements on one kind of site, as in a solid solution, would usually lower the conductivity, and greatly if their masses differ widely.", "An element's sites are numbered in the order in which the structure lists them.", "Wavevectors q are in the reciprocal axes of the conventional cell.", "The values leave out spin–orbit coupling.", "The remaining notes are on the crystal's structure and ground state.", "The gap in r²SCAN is typically 20 to 30% too narrow, by our tests."], "caution": "Some of these results are doubtful; see the notes after them.", "structure": {"origin_choice": 2, "cell": {"a": 7.673, "b": 7.904, "c": 18.361}, "sites": [["Ba", "8a", 0.125, 0.125, 0.125], ["Sb", "16g", 0.125, 0.125, 0.5399], ["O", "16e", 0.4635, 0.125, 0.125], ["O", "32h", 0.0871, 0.3761, 0.0252]], "relaxed_in": "r²SCAN", "starting_structure": "a guess, made by putting other elements into another crystal's structure, and relaxing or resizing it with learned potentials"}, "values": {"conductivity_W_per_m_K": null}, "ground_state": {"method": "r²SCAN", "program": "dft", "energy_above_hull_meV_per_atom": 51, "magnetic_order": "none"}, "notes_on_the_results": {"notes": ["The conductivity isn't settled, since the fitted force constants give imaginary phonons, among them one of 16i cm⁻¹ at q = (1/2, 0, 0) (in the Brillouin zone of Fddd), moving the atoms mostly along c, with 46% of its kinetic energy on Sb, 29% on Ba and 26% on O (15% on O2 and 11% on O1), so the crystal may be unstable at 0 K in this method, though the error from the fit or the k-points can be as large in a soft mode.", "With the imaginary modes simply left out, phono3py gives 2.9 W/(m K) at 600 K, as a mean over directions, with principal values from 2.3 to 3.9. That is by relaxation times and tunnelling, and without four-phonon scattering. It may be far off, and counts as no value. In our test in DFT, five real crystals with modes of up to 110i cm⁻¹ came out at 0.3 to 1.9 times their measured conductivities.", "Its harmonic spectrum, by frozen waves, leaves it unsettled whether any mode is imaginary. The lowest came out at 7i cm⁻¹ at q = (0, 0, 1/3).", "The remaining notes are on the crystal's structure and ground state.", "The crystal lies 51 meV per atom above another structure of this formula, a measured one (COD 2009658) in space group P-31m."]}, "run_times": {"this_property": ["Drawing of randomly displaced supercells: 2 s on 4 vCPUs (AMD EPYC).", "r²SCAN single point, 68 runs: from 5 s (54 atoms, 6 k-points) to 21 s (90 atoms, 2×2×2 k-mesh) on 16 vCPUs, summing to 11 min.", "r²SCAN single point, 14 runs: from 12 s (54 atoms, 4 k-points) to 22 s (72 atoms, 3 k-points) on 4 vCPUs (AMD EPYC), summing to 4.0 min.", "r²SCAN DFPT permittivity and Born charges with their ground state (18 atoms, 32 k-points, further k-points of its own for the field's response): 18 s on 16 vCPUs (AMD EPYC).", "phono3py, harmonic phonons, after a fit of force constants to given forces (18 atoms, 420 q-points): 60 s on 16 vCPUs (Intel Xeon).", "phono3py, phonon Boltzmann transport by relaxation times with three-phonon scattering, after a fit of force constants to given forces (18 atoms, 420 q-points): 2.9 min on 16 vCPUs (Intel Xeon).", "Together these used 4.4 vCPU-hours."]}}